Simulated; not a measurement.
{"formula": "MnMoO4", "space_group": "C2/m", "property": "relaxed structure and ground state", "method": {"name": "r²SCAN+D4", "program": "dft", "in_general": "The crystal is relaxed with density functional theory in a plane-wave PAW code, using r²SCAN+D4, with spin. That is r²SCAN, a meta-GGA functional, with the D4 correction for dispersion forces. DFT starts from a learned potential's guess (PET-MAD or PET-OMat) where that lies near the starting structure, and from the starting structure too where the guess goes far. A few collinear magnetic orders are tried wherever a moment survives, and the relaxation keeps the starting symmetry unless such an order lowers it. All this is at 0 K, for perfectly ordered crystals, without zero-point energy, spin–orbit coupling or a Hubbard U. D4 adds an attraction between pairs of atoms, whose strength goes by their elements, their numbers of neighbours and their estimated charges, and a term for triples. For many elements the pairs' strength can change abruptly with the number of neighbours, which put steps of up to 40 meV per atom in the energies of their measured crystals as we scaled the cells. Such steps turned up with Be, Na, Mg, K, Ca, Cr, Mn, Fe, Co, Ni, Rb, Sr, Tc, Ru, Pd, In, Sn, Cs, Ba, Eu, Re, Os, Tl and Pb, though seldom with some of them. Smaller ones, of up to about 7 meV per atom, also turned up with some of the other elements, most often Mo and W."}, "notes": ["The dispersion term of r²SCAN+D4 can change abruptly with an atom's number of neighbours. As we scaled measured crystals' cells, this put steps of up to 36 meV per atom in the energies of some with Mn. We didn't check this crystal or its elements' references for such a step. One could make its cell and energy wrong."], "values": {"volume_Å3_per_atom": 14.0, "density_g_per_cm3": 4.25, "formation_energy_eV_per_atom": -2.173, "band_gap_eV": 1.86, "least_direct_gap_eV": 1.88, "magnetic_order": "antiferromagnetic", "net_spin_moment_μB_per_formula_unit": 0.0, "largest_atomic_spin_moment_μB": 4.06}, "structure": {"cell": {"a": 10.448, "b": 9.438, "c": 7.123, "beta": 106.88}, "sites": [["Mn", "4g", 0, 0.1838, 0], ["Mn", "4i", 0.206, 0, 0.3624], ["Mo", "4h", 0, 0.2492, 0.5], ["Mo", "4i", 0.2688, 0, 0.9049], ["O", "4i", 0.1418, 0, 0.0374], ["O", "4i", 0.1972, 0, 0.6483], ["O", "8j", 0.042, 0.1527, 0.3069], ["O", "8j", 0.1361, 0.3464, 0.03], ["O", "8j", 0.1395, 0.354, 0.6087]], "relaxed_in": "r²SCAN+D4", "starting_structure": "a measured one from the Crystallography Open Database", "before_relaxation": {"space_group": "C2/m", "cell": {"a": 10.469, "b": 9.516, "c": 7.143, "beta": 106.28}, "sites": [["Mn", "4g", 0, 0.183, 0], ["Mn", "4i", 0.2047, 0, 0.3613], ["Mo", "4h", 0, 0.2516, 0.5], ["Mo", "4i", 0.2707, 0, 0.905], ["O", "4i", 0.1413, 0, 0.0365], ["O", "4i", 0.2029, 0, 0.6534], ["O", "8j", 0.0416, 0.1545, 0.3096], ["O", "8j", 0.1355, 0.3496, 0.0302], ["O", "8j", 0.1369, 0.3548, 0.6083]]}}, "measured": ["Measured at an unlisted temperature: a = 10.469 Å, b = 9.516 Å, c = 7.143 Å and β = 106.28° (Abrahams and Reddy, Journal of Chemical Physics 43, 2533, 1965; COD 1527061). The relaxed volume is 1.6% smaller. In the measured cell, the relaxed fractional coordinates put every atom within 0.07 Å of its measured place."], "notes_on_the_results": {"notes": ["Relaxed MnMoO₄: space group C2/m, 24 atoms in the primitive cell, 14.00 Å³ per atom, 4.25 g/cm³", "Neighbours: Mn1 and Mn2 have 6 O at 2.06 to 2.25 Å [MnO₆ octahedron, angles 79 to 99°]. Mo1 and Mo2 have 4 O at 1.74 to 1.84 Å [MoO₄ tetrahedron, angles 105 to 119°]. O1 has 1 Mo at 1.84 Å and 3 Mn (1 at 2.22 and 2 at 2.25 Å). O2, O4 and O5 have 1 Mo at 1.74 to 1.76 Å and 1 Mn at 2.06 to 2.09 Å (Mo–O–Mn 154 to 166°). O3 has 1 Mo at 1.81 Å and 2 Mn at 2.12 and 2.18 Å. The shortest Mn–Mn distance is 3.33 Å and Mn–Mo 3.51 Å.", "Formation energy: −2.173 eV per atom, from antiferromagnetic δ-Mn (space group Im-3m, not its usual form), bcc Mo (space group Im-3m) and O₂ molecules.", "Magnetism: antiferromagnetic, with no net moment. Spins are parallel out to 5.09 Å, and opposed in all of the Mn2–Mn2 pairs at 5.22 Å and in all of the Mn1–Mn1 pairs at 5.37 Å. The moments within atomic spheres, whose radii are about 0.4 of each atom's shortest bond and so grow with it, are Mn1 ±4.05, Mn2 ±4.06, Mo2 ±0.04 μB.", "This is the lowest state found from 22 collinear starts. On the structure relaxed from parallel spins, rougher runs with fewer k-points give the states these energies in meV per Mn, by the share of pairs that are opposed: this order (none of Mn1–Mn2 at 3.33 Å, none of Mn2–Mn2 at 5.09 Å and all at 5.22 Å), −14.1; none of Mn1–Mn2 at 3.33 Å, half of Mn2–Mn2 at 5.09 Å and all at 5.22 Å, −12.7; none of Mn1–Mn2 at 3.33 Å, all of Mn2–Mn2 at 5.09 Å and none at 5.22 Å, −12.2; all of Mn1–Mn2 at 3.33 Å, none of Mn2–Mn2 at 5.09 Å and all at 5.22 Å, −8.2; parallel, 0. With the full k-points, and relaxed only where that promised a gain, this state lies 14.1 meV per Mn below parallel spins. Relaxing this order promised next to no gain, so its structure is the one to which the parallel start relaxed. The list leaves out further states, from −11.6 up.", "Band gap (r²SCAN+D4): 1.86 eV, indirect. The least direct gap is 1.88 eV. That is in the zone of the magnetic cell, which is twice as large as the crystal's primitive cell and folds its bands."]}, "run_times": {"this_calculation": ["The learned potential PET-OMat, first guess at the structure, which DFT may not use (24 atoms): 8 s on 4 vCPUs (AMD EPYC).", "r²SCAN+D4 single point, 24 runs (spin-polarised): from 9 s (48 atoms, 9 k-points, light settings) to 73 s (48 atoms, 18 k-points, light settings) on 16 vCPUs, summing to 11 min.", "r²SCAN+D4 single point, 6 runs (24 atoms, spin-polarised, light settings): from 20 s (18 k-points) to 27 s (30 k-points) on 4 vCPUs (Intel Xeon), summing to 2.3 min.", "r²SCAN+D4 relaxation (24 atoms, 32 k-points, spin-polarised, 6 steps): 28 s on 16 vCPUs (Intel Xeon).", "r²SCAN+D4 single point with band energies, 2 runs (48 atoms, 72 k-points, spin-polarised): 75 s (bands at 51 k-points) and 1.7 min (bands at 26 k-points) on 16 vCPUs.", "Together these used 4.0 vCPU-hours."]}}